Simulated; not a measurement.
{"formula": "BiCu3S3", "space_group": "P2_12_12_1", "property": "the gap in a hybrid made for molecules, with unscreened exchange at long range", "method": {"name": "a long-range corrected hybrid, starting from the crystal as relaxed in r²SCAN", "program": "dft", "settings": {"hybrid": "LC-wPBE"}, "run_in": "LC-ωPBE", "as_run": ["The DFT code calculated the crystal as relaxed in r²SCAN, with no atom moved, in LC-ωPBE, which has no exact exchange at short range and 100% at long range, on PBE."], "in_general": "CAM-B3LYP (Yanai et al., 2004) and LC-ωPBE (Vydrov and Scuseria, 2006) lack a crystal's screening. Spin–orbit coupling and zero-point motion are left out. Allowing for those, in our tests CAM-B3LYP's gaps were 1 to 3 eV too wide in semiconductors and main-group oxides, and LC-ωPBE's 4 to 5, reaching 5 and 7 with partly filled d shells. CAM-B3LYP was within about 1 eV in alkali halides and alkaline-earth fluorides. The DFT code gives the levels and the moments. Our own scripts find the band edges, taking levels between the k-mesh's points from a like hybrid of shorter range.", "caveats": ["Spin–orbit coupling, which is left out, may narrow this gap. In our tests on 266 insulators with bismuth, pooled over methods from PBE and r²SCAN to hybrids and G₀W₀, it took 0.45 eV off the gap in the median, and up to 1.7."]}, "notes": ["The DFT code calculated the crystal as relaxed in r²SCAN, with no atom moved, in LC-ωPBE, which has no exact exchange at short range and 100% at long range, on PBE."], "values": {"band_gap_by_LC-ωPBE_in_eV": 6.21}, "structure": {"cell": {"a": 6.659, "b": 7.73, "c": 10.46}, "sites": [["Bi", "4a", 0.1232, 0.1961, 0.263], ["Cu", "4a", 0.0256, 0.5599, 0.5417], ["Cu", "4a", 0.0645, 0.1734, 0.5962], ["Cu", "4a", 0.1282, 0.3637, 0.9145], ["S", "4a", 0.0932, 0.8088, 0.4271], ["S", "4a", 0.1019, 0.8271, 0.0585], ["S", "4a", 0.118, 0.5514, 0.7491]], "relaxed_in": "r²SCAN", "starting_structure": "a measured one from the Crystallography Open Database"}, "notes_on_the_results": {"notes": ["Band gap (LC-ωPBE): 6.21 eV, indirect, from Γ to a point near k = (0.5, 0.12, 0.5). The least direct gap is 6.36 eV, at a point near k = (0, 0.17, 0). Spin–orbit coupling, which is left out, may narrow this gap. In our tests on 266 insulators with bismuth, pooled over methods from PBE and r²SCAN to hybrids and G₀W₀, it took 0.45 eV off the gap in the median, and up to 1.7. r²SCAN's own gap is 1.00 eV, and its least direct gap is 1.14 eV. Here k is in the reciprocal axes of the conventional cell."]}, "run_times": {"this_calculation": ["LC-ωPBE single point (28 atoms, 36 k-points): 4.0 min on 32 vCPUs (AMD EPYC).", "The DFT code, double-range-separated hybrid single point with band energies (28 atoms, 36 k-points, bands at 9 k-points): 9.3 min on 32 vCPUs (AMD EPYC).", "Together these used 7.1 vCPU-hours."]}}